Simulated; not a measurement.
{"subject": "Diffusion of one Co adatom on Ni(111) under 1.5% of biaxial tension", "series": ["Adatoms on Ni(111) under 1.5% of biaxial tension, in which the adatom changes", "Co adatoms on Ni(111), under strain, in which the biaxial strain changes"], "substrate": "The cell has Ni₆₄ and one adatom, in 10.20 × 10.20 Å at 60°, and is 22.0 Å high. It was cut from the fcc crystal (a = 3.554 Å in RPBE), with close-packed rows along x, and its lowest 32 atoms are held. In RPBE the slab's moments of over 0.3 μB are all parallel. The clean slab was relaxed in each semilocal method, also from one random shake, which found nothing lower by over 0.02 eV. No other reconstruction was tried, whatever the real face does.", "method": {"RPBE": "Plane-wave PAW in the DFT code, with a cutoff of 420 eV (the middle of a smooth one), 3 × 3 k-points centred on Γ, Gaussian smearing of 0.15 eV extrapolated to zero, and a dipole correction. Spin is collinear, with a free moment. Each site and saddle is converged to 0.03 eV/Å on DFT's own forces, and each saddle's DFT curvature along its path is negative or nearly zero, unless a doubt says otherwise. Forces had an SCF tolerance of 1e-6 eV an atom, which is looser than the default. Each energy had the default, and the program's search for lower electronic states. In a magnetic slab that search keeps the order of the slab's moments.", "r²SCAN+rVV10": "Converged in the same way at its own lattice constant (-2.5%), with a cutoff of 510 eV. Its points began at RPBE's, and it had no search of its own for other sites or paths.", "search": "The learned potential PET-OMat-S v1.0.0, corrected to this case's 11 RPBE points, proposed the structures. From 6 unlike places it found 2 sites and traced 2 paths between sites, and 4 exchanges with one surface atom, of which DFT followed the lowest if it came within about 0.6 eV of the hops. Every energy here is DFT's, but which sites a saddle joins, and the stability of each point in other directions, rest on that corrected potential. An exchange that DFT didn't follow can still end far below the adatom's lowest site.", "left_out": "The energies have no zero-point or thermal part, and no spin–orbit coupling. The cell is neutral, and the surface has no defects but those named."}, "known_errors": ["No measurement on a strained, capped, alloyed or partly covered metal was compared. Against 87 measured barriers on flat faces, mostly of metals, r²SCAN+rVV10's median error is 26% (0.08 eV), more often too high than too low, which misses our mark of 20%. Between cases that share an adatom or a substrate and differ by over 0.1 eV, it has the right order in 169 of 186 pairs, with a mean error of 47% of the mean difference. The measurements have errors too, and those of different laboratories sometimes differ severalfold. On the 67 that all three have, the median errors are 25% in r²SCAN+rVV10, 26% in PBEsol and 19% in RPBE.", "Against 26 measured adsorption energies of metal atoms, nearly all on metals, r²SCAN+rVV10's median error is 26% (0.53 eV; always guessing the measured median gives 15%), and it binds too strongly in 21. That misses our mark of 10%.", "A harder search from other starts, begun on another potential, was made for 24 random cases of this sort. It changed none of 31 barriers by over 0.03 eV, and 2 more had a value in only one of the searches. Rearranged structures are only met by chance, and it met one over 0.1 eV below the usual search's lowest in 1 of those cases. In one its lowest site was 1.6 eV (20%) higher.", "In 15 random cases on flat metals, two more layers with a finer k-mesh and more vacuum changed barriers by a mean of 0.01 eV (2% of their mean size) and at most 0.03 eV, and adsorption energies by a mean of 0.04 eV (1% or less of their mean size) and at most 0.14 eV. In 1 case the larger cell gave no barrier. In one more the two cells' lowest sites were unlike structures, 2.8 eV apart.", "In 11 random cases on flat metals, a wider cell changed barriers by a mean of 0.01 eV (3% of their mean size) and at most 0.07 eV, and adsorption energies by a mean of 0.04 eV (1% of their mean size) and at most 0.11 eV. In one more the two cells' lowest sites were unlike structures, 1.1 eV apart."], "meanings": "An adsorption energy is from the clean slab and the free atom, and is negative where the atom binds. A barrier for hopping is the highest saddle on the lowest route that was found from the adatom's lowest site to a copy of it, less that site's energy. A structure counts as rearranged, and not as a site, if an atom of the slab has left its place, or if the adatom lies over 2 Å below where it would touch the slab from above (by covalent radii).", "energies_eV": {"barrier for hopping, in the easiest direction": {"RPBE": 0.101, "r²SCAN+rVV10": 0.074}, "adsorption energy": {"RPBE": -3.126, "r²SCAN+rVV10": -3.671}}, "rates_per_second": {"about": "At 25, 100, 250 and 400 °C, for crossing one copy of that saddle from the site that its barrier counts from, by transition-state theory with no tunnelling or recrossing. Every method takes RPBE's prefactors, which treat the adatom alone, on a held slab, as a quantum harmonic oscillator. The prefactors haven't been checked against measurements, and an error of 0.1 eV in a barrier changes a rate 49-fold at 25 °C and 5.6-fold at 400 °C.", "hopping, in the easiest direction": {"prefactor": "2.4e12, 2.4e12, 2.4e12, 2.4e12 (from vibrations of 3.3, 3.3 and 5.8 THz at the site, and 4.4 and 5.9 THz across the saddle)", "RPBE": "4.7e10, 1.0e11, 2.5e11, 4.2e11", "r²SCAN+rVV10": "1.3e11, 2.4e11, 4.6e11, 6.6e11"}}, "routes_in_RPBE": {"barrier for hopping, in the easiest direction": "Routes of this height span the whole plane. On the corrected potential one of them has 2 moves, of 1.5 and 1.5 Å, and advances by (1.3, 2.2) Å."}, "sites_and_saddles_in_RPBE": {"lowest site": {"place": "an hcp hollow (above an atom of the second layer)", "nearest_neighbours_A": "3 Ni at 2.29", "height_over_the_clean_slab's_outermost_atom_A": 1.71, "most_displaced_atom_of_the_slab": "Ni, by 0.07 Å", "adatom's_Bader_charge_e": 0.17, "adatom's_Hirshfeld_moment_muB_along_the_top_layer's": 2.22, "change_in_the_work_function_eV": -0.45, "atoms_around_the_adatom_A": "Co 0.00 0.00 0.00; Ni -1.33 0.77 -1.69; Ni 1.33 0.77 -1.69; Ni 0.00 -1.54 -1.69; Ni 0.00 2.94 -1.69; Ni -2.55 -1.47 -1.69; Ni 2.55 -1.47 -1.69; Ni 0.00 0.00 -3.72"}, "saddle of the hop": {"energy_over_the_lowest_site_eV": 0.101, "place": "a bridge", "nearest_neighbours_A": "2 Ni at 2.23, 1 Ni at 2.61", "height_over_the_clean_slab's_outermost_atom_A": 1.7, "most_displaced_atom_of_the_slab": "Ni, by 0.13 Å", "adatom's_Bader_charge_e": 0.17, "adatom's_Hirshfeld_moment_muB_along_the_top_layer's": 2.24, "change_in_the_work_function_eV": -0.45, "adatom's_rough_share_of_the_motion_along_the_path": 0.96, "atoms_around_the_adatom_A": "Co 0.00 0.00 0.00; Ni -1.40 -0.09 -1.72; Ni 1.41 -0.09 -1.72; Ni 0.00 2.05 -1.61; Ni 0.00 -2.23 -1.62; Ni -2.57 2.13 -1.69; Ni 2.57 2.13 -1.69; Ni 0.00 -0.82 -3.70; Ni -2.57 -2.31 -1.70; Ni 2.57 -2.31 -1.70; Ni -1.28 1.38 -3.71; Ni 1.28 1.38 -3.71"}, "other site 1": {"energy_over_the_lowest_site_eV": 0.029, "place": "an fcc hollow (above no atom of the second layer)", "nearest_neighbours_A": "3 Ni at 2.29", "height_over_the_clean_slab's_outermost_atom_A": 1.73, "most_displaced_atom_of_the_slab": "Ni, by 0.07 Å", "adatom's_Bader_charge_e": 0.17, "adatom's_Hirshfeld_moment_muB_along_the_top_layer's": 2.22, "change_in_the_work_function_eV": -0.46, "atoms_around_the_adatom_A": "Co 0.00 0.00 0.00; Ni 1.32 -0.76 -1.70; Ni -1.32 -0.76 -1.70; Ni 0.00 1.53 -1.70; Ni 0.00 -2.95 -1.71; Ni 2.55 1.48 -1.71; Ni -2.55 1.48 -1.71; Ni 0.00 -1.47 -3.74; Ni 1.27 0.74 -3.74; Ni -1.27 0.74 -3.74"}}, "clean_surface": {"work_function_eV": {"RPBE": 4.81, "r²SCAN+rVV10": 4.9}, "top_layer's_d_band_centre_from_the_Fermi_level_eV": {"RPBE": {"Ni": -1.37}}, "largest_Hirshfeld_moment_of_an_atom_muB": {"RPBE": 0.71, "r²SCAN+rVV10": 0.85}}, "free_atom": {"moment_muB": {"RPBE": 3.0, "r²SCAN+rVV10": 3.0}}, "run_times": ["r²SCAN+rVV10 relaxation of a bulk metal in the DFT code (1 atoms): 9 s on 8 vCPUs (AMD EPYC).", "r²SCAN+rVV10 relaxation of a clean slab (64 atoms): 590 s on 16 vCPUs (AMD EPYC).", "RPBE relaxation of a bulk metal in the DFT code (1 atoms): 8 s on 8 vCPUs (AMD EPYC).", "RPBE relaxation of a clean slab, 2 runs (64 atoms): 48 to 397 s each on 16 vCPUs (AMD EPYC, Intel Xeon).", "search for sites and paths on the learned potential PET-OMat-S v1.0.0 (65 atoms): 110 s on 8 vCPUs (Intel Xeon).", "RPBE single points that steer the search in the DFT code, 3 runs (65 atoms): 159 to 440 s each on 16 vCPUs (Intel Xeon).", "search for sites and paths on the learned potential PET-OMat-S v1.0.0, corrected to the DFT points so far, 2 runs (65 atoms): 120 to 167 s each on 8 vCPUs (AMD EPYC).", "RPBE points that settle a minimum, and its search for lower states, in the DFT code, 2 runs (65 atoms): 271 to 344 s each on 16 vCPUs (AMD EPYC).", "RPBE points that settle a saddle, and its search for lower states, in the DFT code (65 atoms): 365 s on 16 vCPUs (AMD EPYC).", "RPBE single point of a clean slab, with the search for lower states, in the DFT code (64 atoms): 233 s on 16 vCPUs (Intel Xeon).", "RPBE states of a free atom in the DFT code (1 atoms): 30 s on 8 vCPUs (AMD EPYC).", "RPBE single points for the adatom's vibrations in the DFT code, 2 runs (65 atoms): 407 to 686 s each on 16 vCPUs (Intel Xeon).", "r²SCAN+rVV10 single point of a clean slab, with the search for lower states, in the DFT code (64 atoms): 931 s on 16 vCPUs (Intel Xeon).", "r²SCAN+rVV10 states of a free atom in the DFT code (1 atoms): 152 s on 8 vCPUs (AMD EPYC).", "r²SCAN+rVV10 points that settle a minimum, and its search for lower states, in the DFT code, 2 runs (65 atoms): 801 to 1,297 s each on 16 vCPUs (AMD EPYC, Intel Xeon).", "r²SCAN+rVV10 points that settle a saddle, and its search for lower states, in the DFT code (65 atoms): 1,965 s on 16 vCPUs (Intel Xeon)."]}